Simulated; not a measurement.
{"property": "formation energy and charge levels of a defect in a 2D semiconductor or insulator", "host": "monolayer PtS₂ (1T)", "formula": "PtS2", "defect": "Cl on a site of S", "symbol": "Cl_S", "series": ["Atoms on a site of S, in monolayer PtS₂, with what is put in changing", "Monolayers with Cl on the site of an anion, with the host changing"], "method": "Plane-wave PAW DFT in our DFT code, on a free-standing monolayer that repeats only in its plane, with no symmetry and no vibrations. r²SCAN+rVV10 made 69 rough relaxations in a cell of 36 sites at one k-point, from different sites, remade bonds, random moves and net spins, and from the lowest neutral shapes among 120 relaxations in the learned potential PET-MAD and in another. r²SCAN+rVV10 relaxed the lowest few at each charge in the main cell of 75 sites at Γ, and HSE06, which has no dispersion here, relaxed the lowest few of those, and each charge's shape at the next. r²SCAN+rVV10 also tried HSE06's lowest. rev-vdW-DF2 relaxed only r²SCAN+rVV10's lowest, or failing that HSE06's. Each of these three functionals has its own lattice, which is held. Forces were brought under 0.025 eV/Å. The charges from −2 to +2 were tried. The screened hybrid is a single point on HSE06's structure. It is r²SCAN with a share of exact exchange that follows the sheet's calculated screening, from 7% at short range to 100% at long range. Spin–orbit coupling is only in the values that name it, which are single points with any moment along the normal. Each listed charge's lowest state in the main cell was tested by our DFT code's search for lower electronic states. A charged cell is corrected to a lone defect by our own form of the dielectric-slab correction (after Komsa and others, Phys. Rev. X 4, 031044), with r²SCAN+rVV10's static polarisabilities and the far atoms' potentials.", "lab_check_and_known_error": "This kind missed its lab check for levels, sites and ionisation energies, and passed it for the type of doping. The levels were measured by tunnelling in Mo and W dichalcogenides on substrates, while these sheets are free, and are themselves uncertain by 0.1 to 0.35 eV. With spin–orbit shifts added, HSE06's one-electron levels missed 21 measured depths by 0.30 eV on average (14% of the gap, against a mark of 10%), mostly by being shallower, and ordered 87% of clearly different pairs rightly. Its charge transition levels missed 12 by 0.29 eV (15%), the screened hybrid's by 0.27 (14%), and both ordered only 55% rightly. HSE06 had the measured type of doping in 24 of 26 cases, and the site, shape or spin in 10 of 14, some of them measured on thicker crystals, and two hosts' ionisation energies missed by 3% on average. Before doubtful measurements were set aside those were 25 of 29, 10 of 15 and, for three hosts, 6%. No formation energy was checked against a measurement. In r²SCAN+rVV10, and mostly in Mo and W dichalcogenides, a cell about twice as large moved formation energies and levels by 0.02 eV on average (under 1% of the mean energy or gap), though a shallow carrier's can move by 0.2. In that functional VASP repeated 49 formation energies to 0.02 eV on average (0.7% of their mean size), and 99 levels to under 0.01 eV (0.3% of the gap). In 59 cases from across this kind, a search with three times the starts found an HSE06 state that was over 0.1 eV lower (4% of a typical gap) at 10 of 195 charges, by up to 0.85 eV, though at none in a Mo or W dichalcogenide.", "definitions": "A defect counts as named while its guests stay near their sites and no other atom leaves its own by most of a bond. Other defects of the same atoms, such as swaps, weren't searched in full. Charge transition levels are thermodynamic, between the lowest shapes and spins found at each charge, and include the weakly screened energy of charging a sheet in vacuum. Of the band gaps, only the screened hybrid's and G₀W₀'s have that energy too, so a level just beyond another method's edge (a negative depth) can be inside a free sheet's gap. The screened hybrid's depths can be a few tenths of an eV too large, as its gap is mostly wider than G₀W₀'s and lacks spin–orbit coupling. A substrate or a dielectric would narrow the gap, and make donors and acceptors shallower. A carrier spreads over the cell if its mean weight on the outer half of the atoms is over 60% of that on all. A charge that is only such a carrier isn't counted, and a method that doesn't hold a charge has no value for its levels. A defect that is positive at mid-gap acts as a donor, and one that is negative as an acceptor, while a neutral one may still be a deep trap. There two charges are given where a level lies within 0.1 eV, and a neutral defect's spread carrier counts as given up. The screening length is 2π times the in-plane polarisability. One-electron levels are Kohn–Sham eigenvalues above that method's valence band, aligned by the far atoms with no charge correction. They're among the ten bands on either side of the last filled one, less those that spread over the cell. Without spin or spin–orbit coupling each holds two electrons. HSE06's solid reservoirs have r²SCAN+rVV10's cells, which are scaled to its own minimum unless they hold layers, chains or molecules. In a limit that is rich in one of the host's elements, the monolayer sets the other's, and no further compound is considered. A method in which the monolayer is unstable against its elements has no such limits. Heights count from the bent sheet, and nearest atoms are in Å from the defect's middle, with z along the normal. Moments are Hirshfeld's. A small v is a vacancy.", "notes": ["HSE06 suits metals poorly, so its formation energies that rest on metallic Pt are less sure, though the levels don't rest on that. In HSE06, r²SCAN+rVV10 and rev-vdW-DF2 that metal has a cohesion of about 4.9, 6.1 and 5.9 eV an atom.", "Cl_S(-1) has another spin within 0.05 eV in HSE06, so its spin is undecided.", "At the charge +2, r²SCAN+rVV10 didn't hold a further hole at the defect.", "In HSE06 the level to the charge -2 lies well inside the conduction band, and isn't listed."], "host_values": {"lattice_constants_Å": {"HSE06": [3.525], "r²SCAN+rVV10": [3.524], "rev-vdW-DF2": [3.551]}, "bonds_in_HSE06_Å": {"Pt–S": [2.38]}, "band_gap_eV": {"HSE06": 2.69, "screened hybrid": 3.16, "r²SCAN+rVV10": 2.06, "rev-vdW-DF2": 1.76, "r²SCAN+rVV10 with spin–orbit coupling": 2.02, "G₀W₀ from r²SCAN, on HSE06's structure": 3.03}, "valence_band_from_the_vacuum_eV": {"HSE06": -7.02, "screened hybrid": -7.26, "r²SCAN+rVV10": -6.68, "rev-vdW-DF2": -6.56, "r²SCAN+rVV10 with spin–orbit coupling": -6.6}, "static_screening_length_in_r²SCAN+rVV10_Å": 37.1, "carriers_trapped_by_the_perfect_sheet": {"about": "In the same cells and methods, the sheet with no defect was searched for a pair of holes or of electrons that traps itself, from joined atoms and broken bonds, and in HSE06 for a single carrier, from a few distortions. A positive depth means that they are lower trapped than in the band, and a negative one that the state is metastable. No barrier to trapping was calculated, and none of this was checked against a measurement.", "states": [{"carriers": "an electron", "structure_in_HSE06": "No bond is made or broken. The largest moment is 0.37 μB, on Pt.", "transition": "(0/-1)", "below_the_conduction_band_eV": {"HSE06": -0.29, "screened hybrid": 0.0}}, {"carriers": "a hole", "structure_in_HSE06": "No bond is made or broken. The largest moment is 0.27 μB, on S.", "transition": "(+1/0)", "above_the_valence_band_eV": {"HSE06": -0.38}}]}, "formation_energy_eV_per_formula_unit": {"HSE06": -1.43, "r²SCAN+rVV10": -1.1, "rev-vdW-DF2": -0.99}}, "formation_energy_when_neutral_eV": {"from Cl₂ gas and α-S": {"HSE06": 0.67, "r²SCAN+rVV10": 0.42, "rev-vdW-DF2": 0.51}, "on the two limits": "They are lower bounds, since a guest's own compounds with the host's elements may form first, which can raise them by several eV.", "Pt-rich, with Cl from Cl₂ gas": {"HSE06": -0.05, "r²SCAN+rVV10": -0.13, "rev-vdW-DF2": 0.01}, "S-rich, with Cl from Cl₂ gas": {"HSE06": 0.67, "r²SCAN+rVV10": 0.42, "rev-vdW-DF2": 0.51}}, "charge_with_the_Fermi_level_at_mid_gap": {"HSE06": "+1 or 0", "screened hybrid": "+1 or 0", "r²SCAN+rVV10": "+1 or 0", "rev-vdW-DF2": "+1 or 0"}, "charges_stable_within_the_gap": {"HSE06": [1, 0, -1], "screened hybrid": [1, 0, -1]}, "charge_transition_levels": [{"transition": "(+1/0)", "from_the_vacuum_eV": {"HSE06": -5.68, "screened hybrid": -5.7, "r²SCAN+rVV10": -5.65, "rev-vdW-DF2": -5.67, "r²SCAN+rVV10 with spin–orbit coupling": -5.64}, "above_the_valence_band_eV": {"HSE06": 1.33, "screened hybrid": 1.56, "r²SCAN+rVV10": 1.03, "rev-vdW-DF2": 0.9, "r²SCAN+rVV10 with spin–orbit coupling": 0.96}, "below_the_conduction_band_eV": {"HSE06": 1.36, "screened hybrid": 1.6, "r²SCAN+rVV10": 1.04, "rev-vdW-DF2": 0.86, "r²SCAN+rVV10 with spin–orbit coupling": 1.06}}, {"transition": "(0/-1)", "from_the_vacuum_eV": {"HSE06": -4.62, "screened hybrid": -4.66, "r²SCAN+rVV10": -4.62, "rev-vdW-DF2": -4.64, "r²SCAN+rVV10 with spin–orbit coupling": -4.59}, "above_the_valence_band_eV": {"HSE06": 2.39, "screened hybrid": 2.61, "r²SCAN+rVV10": 2.06, "rev-vdW-DF2": 1.92, "r²SCAN+rVV10 with spin–orbit coupling": 2.01}, "below_the_conduction_band_eV": {"HSE06": 0.29, "screened hybrid": 0.55, "r²SCAN+rVV10": 0.0, "rev-vdW-DF2": -0.16, "r²SCAN+rVV10 with spin–orbit coupling": 0.01}}], "agreement_of_the_methods": "HSE06, r²SCAN+rVV10 and rev-vdW-DF2 agree on the sign of the formation energy from the elements, and span 0.25 eV, or 37% of the largest. HSE06, screened hybrid, r²SCAN+rVV10 and rev-vdW-DF2 agree on its charge at mid-gap, though a level lies close to there. From the vacuum, the 4 functionals' (+1/0) levels span 0.05 eV, or 2% of HSE06's gap. From the vacuum, the 4 functionals' (0/-1) levels span 0.04 eV, or 1% of HSE06's gap.", "states": [{"charge": 1, "method": "HSE06", "net_spin_μB": 0, "structure": "One Cl lies 0.20 Å outwards from a site of S, with 3 Pt at 2.50 Å.", "Bader_charges_e": ["Cl -0.34"], "one_electron_levels_in_the_gap_eV": {"HSE06": ["2.36: empty, 50% on S, 41% on Pt, 9% on Cl", "2.47 (×2): empty, 51% on S, 41% on Pt, 8% on Cl"], "r²SCAN+rVV10 with spin–orbit coupling": ["1.61 (×2): empty", "1.70 (×2): empty", "1.75 (×2): empty"]}, "charge_correction_eV": 0.79, "nearest_atoms": ["Cl 0.00 0.00 1.48", "Pt 0.00 -2.06 0.06", "Pt -1.78 1.03 0.06", "Pt 1.78 1.03 0.06", "S 1.76 -1.01 -1.16", "S 0.00 2.03 -1.17", "S -1.76 -1.01 -1.17", "S -1.77 3.07 1.27", "S 1.77 -3.07 1.27", "S 3.54 0.00 1.27", "S 1.77 3.07 1.27", "S -1.77 -3.07 1.27", "S -3.54 0.00 1.27"]}, {"charge": 0, "method": "HSE06", "net_spin_μB": 1, "structure": "One Cl lies 0.37 Å outwards and 0.34 Å sideways from a site of S, with 2 Pt at 2.45 Å. From it, that site's other neighbours are 1 Pt at 2.96 Å.", "largest_moments_μB": ["Pt 0.44", "S 0.35", "Cl 0.06"], "Bader_charges_e": ["Cl -0.38"], "one_electron_levels_in_the_gap_eV": {"HSE06": ["0.05: up, filled, 74% on S, 26% on Pt", "0.98: up, filled, 55% on S, 39% on Pt, 6% on Cl", "2.60: up, empty, 52% on S, 40% on Pt, 7% on Cl", "0.03: down, filled, 75% on S, 25% on Pt", "0.07: down, filled, 73% on S, 27% on Pt", "2.54: down, empty, 51% on S, 43% on Pt, 6% on Cl", "2.63: down, empty, 54% on S, 42% on Pt, 5% on Cl"], "r²SCAN+rVV10 with spin–orbit coupling": ["0.13 (×2): filled", "1.02: filled", "1.80: empty", "1.87 (×2): empty", "1.94: empty"]}, "nearest_atoms": ["Cl 0.00 0.00 1.67", "Pt -0.26 -1.90 0.15", "Pt 1.52 1.17 0.15", "Pt -2.10 1.21 -0.03", "S -0.24 2.15 -1.12", "S -1.99 -0.87 -1.12", "S 1.49 -0.86 -1.09", "S 3.31 0.15 1.33", "S 1.52 -2.94 1.33", "S 1.47 3.24 1.30", "S -2.07 -2.89 1.30", "S -2.11 3.22 1.19", "S -3.84 0.21 1.19"]}, {"charge": -1, "method": "HSE06", "net_spin_μB": 2, "structure": "One Cl lies 0.58 Å outwards and 0.39 Å sideways from a site of S, with 1 Pt at 2.38 Å. From it, that site's other neighbours are 2 Pt at 2.94 Å.", "largest_moments_μB": ["Pt 0.46", "Pt 0.46", "S 0.33", "S 0.33", "Cl 0.14"], "Bader_charges_e": ["Cl -0.45"], "one_electron_levels_in_the_gap_eV": {"HSE06": ["0.06 (×2): up, filled, 70% on S, 30% on Pt", "0.14: up, filled, 73% on S, 27% on Pt", "1.08: up, filled, 51% on S, 38% on Pt, 11% on Cl", "1.18: up, filled, 54% on S, 41% on Pt, 5% on Cl", "0.10 (×2): down, filled, 69% on S, 30% on Pt", "0.18: down, filled, 71% on S, 29% on Pt", "2.64: down, empty, 51% on S, 43% on Pt, 6% on Cl"], "r²SCAN+rVV10 with spin–orbit coupling": ["0.12 (×2): filled", "0.25 (×2): filled", "1.15: filled", "1.24: filled", "1.93: empty"]}, "charge_correction_eV": 0.82, "nearest_atoms": ["Cl 0.00 0.00 1.89", "Pt 0.00 -1.70 0.22", "Pt -1.79 1.42 0.04", "Pt 1.79 1.42 0.04", "S 1.71 -0.66 -1.05", "S -1.70 -0.66 -1.05", "S 0.00 2.37 -1.14", "S -1.82 -2.72 1.35", "S 1.82 -2.72 1.35", "S -1.79 3.46 1.20", "S 1.79 3.46 1.20", "S 3.56 0.42 1.25", "S -3.56 0.42 1.25"], "next_states_found": [{"higher_by_eV": {"HSE06": 0.0}, "net_spin_μB": 0, "structure": "One Cl lies 0.61 Å outwards and 0.41 Å sideways from a site of S, with 1 Pt at 2.38 Å. From it, that site's other neighbours are 2 Pt at 2.96 Å. Its moments are opposed (a broken-symmetry state), so this isn't a true gap between multiplets."}, {"higher_by_eV": {"HSE06": 0.06}, "net_spin_μB": 0, "structure": "One Cl lies 0.45 Å outwards and 0.48 Å sideways from a site of S, with 2 Pt at 2.44 Å. From it, that site's other neighbours are 1 Pt at 3.09 Å. Of the host's atoms, these have drawn apart: Pt–S from 2.38 to 2.96 Å. The sheet bends by 0.2 Å across the cell."}]}], "lowest_neutral_shapes_of_the_search": [{"method": "r²SCAN+rVV10, roughly, in the small cell", "above_the_lowest_eV": 0.0, "net_spin_μB": 1, "structure": "One Cl lies 0.34 Å outwards and 0.29 Å sideways from a site of S, with 2 Pt at 2.47 Å. From it, that site's other neighbours are 1 Pt at 2.90 Å."}, {"method": "r²SCAN+rVV10, roughly, in the small cell", "above_the_lowest_eV": 2.34, "net_spin_μB": 1, "structure": "One Pt lies 1.35 Å along the normal and 0.26 Å sideways from a site of Pt, with 3 S at 2.23 (×2) and 2.25 Å. From it, that site's other neighbours are 2 S at 3.60 and 3.66 Å. One Cl lies 0.16 Å outwards and 0.06 Å sideways from a site of S, with 2 Pt at 2.44 Å. Those two sites are 2.38 Å apart."}], "run_times": ["r²SCAN+rVV10 single point in our DFT code (36 atoms): 13 s on 4 vCPUs (AMD EPYC).", "r²SCAN+rVV10 rough relaxations of the search, up to eight in turn, in our DFT code, 18 runs (36 atoms): 40 to 742 s each on 4 vCPUs (AMD EPYC, Intel Xeon).", "relaxations with a learned potential, and not DFT (36 atoms): 5 s on one shared H100.", "relaxations with the learned potential PET-MAD, and not DFT (36 atoms): 82 s on 16 vCPUs (AMD EPYC).", "r²SCAN+rVV10 single point in our DFT code, 6 runs (75 atoms): 23 to 86 s each on 16 vCPUs (AMD EPYC).", "r²SCAN+rVV10 relaxation in our DFT code, 10 runs (75 atoms): 47 to 155 s each on 16 vCPUs (AMD EPYC, Intel Xeon).", "HSE06 single point in our DFT code (75 atoms): 12 s on one H200.", "HSE06 relaxation in our DFT code, 13 runs (75 atoms): 10 to 34 s each on one H200.", "HSE06 search for a lower electronic state in our DFT code, 4 runs (75 atoms): 19 to 27 s each on one H200.", "r²SCAN+rVV10 search for a lower electronic state in our DFT code, 5 runs (75 atoms): 136 to 195 s each on 16 vCPUs (AMD EPYC).", "screened hybrid single point in our DFT code (75 atoms): 20 s on one H200.", "screened hybrid single point with a search for a lower electronic state in our DFT code, 4 runs (75 atoms): 30 to 71 s each on one H200.", "rev-vdW-DF2 single point in our DFT code (75 atoms): 12 s on 16 vCPUs (AMD EPYC).", "rev-vdW-DF2 relaxation with a search for a lower electronic state in our DFT code, 4 runs (75 atoms): 39 to 130 s each on 16 vCPUs (AMD EPYC).", "r²SCAN+rVV10 spin–orbit single point in our DFT code (75 atoms): 12 s on one H200.", "r²SCAN+rVV10 spin–orbit single point with a search for a lower electronic state in our DFT code, 4 runs (75 atoms): 14 to 34 s each on one H200.", "HSE06 search for a lower electronic state in our DFT code (75 atoms): 562 s on 16 vCPUs (AMD EPYC)."]}